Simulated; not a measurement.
{"formula": "VAgAu2", "space_group": "P4/mmm", "property": "orbital make-up of the electronic states", "method": {"name": "r²SCAN, with Löwdin's projections of the states", "program": "our DFT code", "known_error": "In our tests on 61 crystals, our DFT code and VASP agreed within 0.05 eV on a centre and 1 point on a share nine times in ten, but another choice of orbitals often changes a share by 10 to 60% of itself, and typically moves a centre by 0.1 eV, or by 0.3 for an early metal's d and 0.7 for a metal's p."}, "notes": ["Our DFT code projects the states on free atoms' orbitals, made orthogonal by Löwdin's method, and our own script averages over energy, so counts and shares are approximate.", "A shell's centre is the mean energy of the middle 80% of its filled states, over all its element's atoms, and its marks are the means around their 10% and 90% points. Its count includes its share of the bonds, so a formally empty shell has one too.", "Energies are from the Fermi level, and states are counted down to −12 eV, or −17 for V 3d. A shell may have gaps between its marks, so its centre is a mean and needn't be a level. Weight in a distant band can pull a mark far out, and the centre too.", "Densities of states are of both spins, and are converged to about 5%, except beside narrow peaks and in dips. Those at the Fermi level are averaged over about 0.1 eV, so beside a steep edge they take in its tail.", "The rest of the states lies in shells that aren't named, such as most elements' outer s, or in no orbital, as between the atoms. Most metals' empty p shells aren't projected on, so their neighbours' counts and shares take in part of that weight.", "These states are calculated without spin–orbit coupling, which would split Au 5d.", "The remaining notes are on the crystal's structure and ground state.", "r²SCAN can give a metal moments that are too large, or that the real one lacks, and can choose the wrong order."], "values": {"filled_shells": {"V 3d": {"electrons_per_atom": 3.9, "centre_eV": -1.54, "lower_mark_eV": -5.1, "upper_mark_eV": -0.4}, "Ag 4d": {"electrons_per_atom": 9.9, "centre_eV": -4.57, "lower_mark_eV": -6.3, "upper_mark_eV": -3.2}, "Au 5d": {"electrons_per_atom": 9.7, "centre_eV": -4.85, "lower_mark_eV": -6.4, "upper_mark_eV": -3.0}}, "states_at_the_fermi_level_per_eV_per_atom": 0.41, "mean_states_per_eV_per_atom_in_ranges_from_the_fermi_level": {"−1.5 to 0 eV": 0.73, "−0.3 to 0 eV": 0.42, "0 to 0.3 eV": 0.47, "0 to 1.5 eV": 0.49}, "shares_at_the_fermi_level_percent": {"V 3d": 55, "Au 5d": 11, "Ag 4d": 2, "the rest": 31}, "states_at_the_fermi_level_per_eV_per_atom_of_its_element": {"V 3d": 0.91, "Ag 4d": 0.035, "Au 5d": 0.094}}, "structure": {"cell": {"a": 2.898, "c": 7.974}, "sites": [["V", "1a", 0, 0, 0], ["Ag", "1b", 0, 0, 0.5], ["Au", "2h", 0.5, 0.5, 0.2362]], "relaxed_in": "r²SCAN", "starting_structure": "a calculated one from the Alexandria database"}, "ground_state": {"method": "r²SCAN", "program": "our DFT code", "energy_above_hull_meV_per_atom": 1, "magnetic_order": "antiferromagnetic"}, "notes_on_the_results": {"notes": ["Within 1.5 eV of the Fermi level the density of states, per eV and atom and averaged over about 0.1 eV, is highest (1.30) at −1.00 eV. It stays above half of that from −1.33 to −0.43 eV. Within 1.5 eV of the Fermi level it is lowest (0.32) at +0.75 eV."]}, "run_times": {"this_property": ["Our DFT code, r²SCAN single point with density of states (8 atoms, 405 k-points, 2,304-point k-mesh for the density of states, spin-polarised): 29 s on 16 vCPUs (Intel Xeon)."]}}